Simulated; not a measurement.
{"series": "He through sheets with one chalcogen vacancy in the upper face", "what_changes": "the sheet", "about": "These values are gathered from the members' own records, and the series may have further members that aren't given here. A pair of members is compared in the methods that have both. The methods disagree on it if two put it in opposite orders, each by more than any stated margin, and it's otherwise too close to tell if one is within that margin. Signs are counted likewise. A percentage is null where the mean size is within the margin. Agreement between methods doesn't show that they're right.", "quantities": [{"quantity": "the highest saddle on the lowest way through that was found, over the free gas and the empty sheet (negative where it's no barrier to a molecule that comes from the gas), in eV", "methods_and_checks": ["Plane-wave PAW DFT in VASP 6.6.1, on a neutral, free-standing sheet. r²SCAN+rVV10 (in TaS₂ and NbS₂, rev-vdW-DF2) relaxed the minima and paths, which the learned potential PET-MAD-S 1.6 proposed, and the other functionals are single points at its structures. Energies are static, with no zero-point terms. This kind missed four of its five marks against measurements, in r²SCAN+rVV10, one of them only for want of two rates. The barriers out of bilayer silica's cage for Ar, Kr and Xe are 1% under, 11% over and 22% over those that we infer from release temperatures on Ru (Zhong et al., Adv. Funct. Mater. 29, 1806583), so their rise from Ar to Xe is 57% too steep. Ten wells on graphene are 19% deeper in all than values scaled from graphite's, and neon's twice as deep. Three wells' heights are within 4%. Of twelve measured limits on rates through perfect sheets, ten are met, and for two we have no rate. We found no measured barrier for a known vacancy, boundary or hole, so those are unchecked. The search can miss a lower path or minimum. Eight random cases were searched again, harder and from another seed: seven gave the same within 2 meV, and one a top 16% higher. In cells 1.8 times as large, three cases on graphene and h-BN had tops and wells within 7%. The other functionals are at the main one's lattice constant, so part of their spread is strain. In graphene and h-BN, RPBE gains about 0.8 eV for each Å by which the sheet's bonds lengthen in all, which can be most of a low barrier, and rev-vdW-DF2 a third of that. On the chalcogenides that turns the relaxations' noise into up to 0.01 eV, or all of helium's well. "], "members": [{"member": "monolayer 1H-MoSe₂", "r²SCAN+rVV10": 4.58, "HSE06+D3(BJ)": 4.52, "rev-vdW-DF2": 4.52, "RPBE+D3(0)": 4.71}, {"member": "monolayer 1H-MoS₂", "r²SCAN+rVV10": 5.18, "HSE06+D3(BJ)": 5.13, "rev-vdW-DF2": 5.1, "RPBE+D3(0)": 5.3}, {"member": "monolayer 1H-MoTe₂", "r²SCAN+rVV10": 3.79, "HSE06+D3(BJ)": 3.59, "rev-vdW-DF2": 3.9, "RPBE+D3(0)": 3.98}, {"member": "monolayer 1H-WSe₂", "r²SCAN+rVV10": 5.1, "HSE06+D3(BJ)": 5.13, "rev-vdW-DF2": 4.96, "RPBE+D3(0)": 5.17}, {"member": "monolayer 1H-WS₂", "r²SCAN+rVV10": 5.76, "HSE06+D3(BJ)": 5.8, "rev-vdW-DF2": 5.63, "RPBE+D3(0)": 5.86}, {"member": "monolayer 1T-HfS₂", "r²SCAN+rVV10": 2.27, "HSE06+D3(BJ)": 2.22, "rev-vdW-DF2": 2.22, "RPBE+D3(0)": 2.34}], "agreement": {"margin": 0.05, "all methods": {"on_each_member's_sign": {"agree": 6, "disagree": 0}, "on_each_pair's_order": {"agree": 14, "disagree": 0, "too_close_to_tell": 1}}, "HSE06+D3(BJ) against r²SCAN+rVV10": {"on_each_member's_sign": {"agree": 6, "disagree": 0}, "on_each_pair's_order": {"agree": 14, "disagree": 0, "too_close_to_tell": 1}, "mean_difference": -0.0483, "mean_absolute_difference_as_percent_of_the_mean_size": 1.6, "mean_absolute_difference_in_changes_between_members_as_percent_of_their_mean_size": 6.6}, "rev-vdW-DF2 against r²SCAN+rVV10": {"on_each_member's_sign": {"agree": 6, "disagree": 0}, "on_each_pair's_order": {"agree": 15, "disagree": 0}, "mean_difference": -0.0583, "mean_absolute_difference_as_percent_of_the_mean_size": 2.1, "mean_absolute_difference_in_changes_between_members_as_percent_of_their_mean_size": 6.8}, "RPBE+D3(0) against r²SCAN+rVV10": {"on_each_member's_sign": {"agree": 6, "disagree": 0}, "on_each_pair's_order": {"agree": 15, "disagree": 0}, "mean_difference": 0.113, "mean_absolute_difference_as_percent_of_the_mean_size": 2.5, "mean_absolute_difference_in_changes_between_members_as_percent_of_their_mean_size": 3.6}}}, {"quantity": "the lowest unbonded minimum that was found at the opening before any hump of the way through, from above, over the free gas and the empty sheet (negative where it binds), in eV", "methods_and_checks": ["Plane-wave PAW DFT in VASP 6.6.1, on a neutral, free-standing sheet. r²SCAN+rVV10 (in TaS₂ and NbS₂, rev-vdW-DF2) relaxed the minima and paths, which the learned potential PET-MAD-S 1.6 proposed, and the other functionals are single points at its structures. Energies are static, with no zero-point terms. This kind missed four of its five marks against measurements, in r²SCAN+rVV10, one of them only for want of two rates. The barriers out of bilayer silica's cage for Ar, Kr and Xe are 1% under, 11% over and 22% over those that we infer from release temperatures on Ru (Zhong et al., Adv. Funct. Mater. 29, 1806583), so their rise from Ar to Xe is 57% too steep. Ten wells on graphene are 19% deeper in all than values scaled from graphite's, and neon's twice as deep. Three wells' heights are within 4%. Of twelve measured limits on rates through perfect sheets, ten are met, and for two we have no rate. We found no measured barrier for a known vacancy, boundary or hole, so those are unchecked. The search can miss a lower path or minimum. Eight random cases were searched again, harder and from another seed: seven gave the same within 2 meV, and one a top 16% higher. In cells 1.8 times as large, three cases on graphene and h-BN had tops and wells within 7%. The other functionals are at the main one's lattice constant, so part of their spread is strain. In graphene and h-BN, RPBE gains about 0.8 eV for each Å by which the sheet's bonds lengthen in all, which can be most of a low barrier, and rev-vdW-DF2 a third of that. On the chalcogenides that turns the relaxations' noise into up to 0.01 eV, or all of helium's well. "], "members": [{"member": "monolayer 1H-MoSe₂", "r²SCAN+rVV10": -0.02, "HSE06+D3(BJ)": -0.036, "rev-vdW-DF2": -0.025, "RPBE+D3(0)": -0.031}, {"member": "monolayer 1H-MoS₂", "r²SCAN+rVV10": -0.021, "HSE06+D3(BJ)": -0.037, "rev-vdW-DF2": -0.026, "RPBE+D3(0)": -0.031}, {"member": "monolayer 1H-MoTe₂", "r²SCAN+rVV10": -0.019, "HSE06+D3(BJ)": -0.029, "rev-vdW-DF2": -0.028, "RPBE+D3(0)": -0.037}, {"member": "monolayer 1H-WSe₂", "r²SCAN+rVV10": -0.022, "HSE06+D3(BJ)": -0.029, "rev-vdW-DF2": -0.034, "RPBE+D3(0)": -0.044}, {"member": "monolayer 1H-WS₂", "r²SCAN+rVV10": -0.022, "HSE06+D3(BJ)": -0.028, "rev-vdW-DF2": -0.034, "RPBE+D3(0)": -0.043}, {"member": "monolayer 1T-HfS₂", "r²SCAN+rVV10": -0.021, "HSE06+D3(BJ)": -0.036, "rev-vdW-DF2": -0.027, "RPBE+D3(0)": -0.04}], "agreement": {"margin": 0.02, "all methods": {"on_each_member's_sign": {"agree": 4, "disagree": 0, "too_close_to_tell": 2}, "on_each_pair's_order": {"agree": 0, "disagree": 0, "too_close_to_tell": 15}}, "HSE06+D3(BJ) against r²SCAN+rVV10": {"on_each_member's_sign": {"agree": 4, "disagree": 0, "too_close_to_tell": 2}, "on_each_pair's_order": {"agree": 0, "disagree": 0, "too_close_to_tell": 15}, "mean_difference": -0.0117, "mean_absolute_difference_as_percent_of_the_mean_size": 56.0, "mean_absolute_difference_in_changes_between_members_as_percent_of_their_mean_size": null}, "rev-vdW-DF2 against r²SCAN+rVV10": {"on_each_member's_sign": {"agree": 4, "disagree": 0, "too_close_to_tell": 2}, "on_each_pair's_order": {"agree": 0, "disagree": 0, "too_close_to_tell": 15}, "mean_difference": -0.00817, "mean_absolute_difference_as_percent_of_the_mean_size": 39.2, "mean_absolute_difference_in_changes_between_members_as_percent_of_their_mean_size": null}, "RPBE+D3(0) against r²SCAN+rVV10": {"on_each_member's_sign": {"agree": 4, "disagree": 0, "too_close_to_tell": 2}, "on_each_pair's_order": {"agree": 0, "disagree": 0, "too_close_to_tell": 15}, "mean_difference": -0.0168, "mean_absolute_difference_as_percent_of_the_mean_size": 80.8, "mean_absolute_difference_in_changes_between_members_as_percent_of_their_mean_size": null}}}]}